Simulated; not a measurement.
{"formula": "LuYO3", "space_group": "C2", "property": "surface energy and band edges", "of": {"face": "(1 1 -1)", "terminations": ["O, with LuO at 0.10 Å, O at 0.22 Å and 2 Y at 0.32 Å beneath it as cut", "LuO3, with Lu2YO3 at 0.26 Å beneath it as cut"]}, "method": {"name": "r²SCAN on a slab, with HSE06 for the band edges that are marked so", "program": "dft", "known_error": "In our tests on ten faces, ionisation energies were on average 0.4 eV off in HSE06 and 0.8 in r²SCAN, and up to 1.1 and 1.7 too low (MgO), and seven faces' affinities 0.3 and 0.4 eV off on average, and up to 0.9 and 1.2; the surface energy is untested."}, "notes": ["The band edges are the crystal's own, and leave out the face's states in the gap, which either side may hold.", "The cut breaks 9.0 Lu–O (2.19 to 2.32 Å) and 6.4 Y–O (2.24 to 2.28 Å) bonds per nm², for the two new faces together.", "The slab's two sides differ, so its energy and stress are their means, and any pair of numbers is in the order of the terminations.", "The slab is bare and stoichiometric. A learned potential (PET-OMat) chose its cut and starting positions, from which r²SCAN relaxed it, with its middle held. A reconstruction may have been missed.", "The remaining notes are on the crystal's structure and ground state.", "The gap in r²SCAN is typically 20 to 30% too narrow, by our tests."], "caution": "Some of these results are doubtful; see the notes after them.", "structure": {"cell": {"a": 14.822, "b": 10.485, "c": 10.481, "beta": 135}, "sites": [["Lu", "2a", 0, 0, 0], ["Lu", "2a", 0, 0.4987, 0], ["Lu", "4c", 0.2181, 0.4671, 0.9683], ["Lu", "4c", 0.249, 0.2171, 0.2156], ["Lu", "4c", 0.2491, 0.717, 0.2806], ["Y", "2b", 0, 0.4357, 0.5], ["Y", "2b", 0, 0.9343, 0.5], ["Y", "4c", 0.0009, 0.217, 0.7515], ["Y", "4c", 0.0024, 0.7175, 0.7549], ["Y", "4c", 0.2187, 0.9671, 0.4684], ["O", "4c", 0.0994, 0.3477, 0.9925], ["O", "4c", 0.0989, 0.8472, 0.2039], ["O", "4c", 0.101, 0.0886, 0.4936], ["O", "4c", 0.1016, 0.5882, 0.7109], ["O", "4c", 0.1278, 0.5756, 0.2768], ["O", "4c", 0.1299, 0.3566, 0.4793], ["O", "4c", 0.1302, 0.0733, 0.9791], ["O", "4c", 0.1323, 0.8589, 0.785], ["O", "4c", 0.1407, 0.1195, 0.2578], ["O", "4c", 0.1422, 0.8123, 0.5228], ["O", "4c", 0.1442, 0.616, 0.0255], ["O", "4c", 0.1454, 0.316, 0.7663]], "relaxed_in": "r²SCAN", "starting_structure": "a guess, made by putting other elements into another crystal's structure, and relaxing or resizing it with learned potentials", "slab": {"atoms": 120, "thickness_A": 22.2, "surface_cell": {"a": 9.08, "b": 9.08, "gamma": 109.5}}}, "values": {"mean_surface_energy_J_per_m2": 1.4, "ionisation_energy_eV": [5.0, 5.24], "electron_affinity_eV": [0.59, 0.83], "ionisation_energy_hse06_eV": [5.83, 6.06], "electron_affinity_hse06_eV": [0.26, 0.49], "filled_surface_states_above_valence_top_eV": 0.2, "empty_surface_states_below_conduction_bottom_eV": 0.72, "mean_tensile_surface_stress_averaged_over_directions_N_per_m": 0.4, "outer_atoms_move_out_from_slab_middle_A": [{"O": -0.06}, {"O": -0.04, "Lu": -0.22}]}, "ground_state": {"method": "r²SCAN", "program": "dft", "energy_above_hull_meV_per_atom": 3, "magnetic_order": "none"}, "notes_on_the_results": {"notes": ["The lowest of the face's empty states lies only 1.31 eV under the lower of the two vacuum levels. If it's on that side, it may reach well outside the face.", "Another cut of this face gives 1.41 J/m², as the mean of its two sides."]}, "run_times": {"this_property": ["The learned potential PET-OMat, first guess at the structure, which DFT may not use (40 atoms): 11 s on 4 vCPUs (AMD EPYC).", "The learned potential PET-OMat, screening and relaxations of candidate slabs, 4 runs: from 73 s (at most 128 atoms, 1 face) to 9.0 min (at most 128 atoms, 12 faces) on 16 vCPUs (AMD EPYC), summing to 17 min.", "r²SCAN single point, 23 runs: from 15 s (80 atoms, 4 k-points, cell with vacuum) to 4.9 min (240 atoms, 4 k-points, cell with vacuum) on 16 vCPUs (AMD EPYC), summing to 33 min.", "r²SCAN relaxation in a fixed cell, 10 runs (4 k-points, cell with vacuum): from 44 s (80 atoms, 6 steps) to 7.3 min (240 atoms, 6 steps) on 16 vCPUs (AMD EPYC), summing to 19 min.", "r²SCAN single point with band energies, 5 runs (bands at 14 k-points, cell with vacuum): from 3.0 min (120 atoms, 9 k-points) to 18 min (240 atoms, 4 k-points) on 16 vCPUs (AMD EPYC), summing to 32 min.", "r²SCAN single point with band energies, 2 runs (40 atoms, bands at 1 k-point): 15 s (2×2×2 k-mesh) and 37 s (16 k-points) on 4 vCPUs (AMD EPYC).", "HSE06 single point (40 atoms, 2×2×2 k-mesh): 38 s on 16 vCPUs (AMD EPYC).", "HSE06 single point, 5 runs (cell with vacuum): from 1.7 min (80 atoms, 4 k-points) to 3.5 min (160 atoms, 1 k-point) on 16 vCPUs (AMD EPYC), summing to 14 min.", "Together these used 31 vCPU-hours.", "These runs were for 5 cuts of its faces together."]}}